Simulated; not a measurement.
{"formula": "CuNiRhS4", "space_group": "Imma", "property": "band gap", "method": {"name": "HSE06, without phonons or spin–orbit coupling, but for the values that name the coupling", "program": "dft", "known_error": "In our tests on eight compounds of Cr, Fe, Co or Ni without moments, HSE06's gap was always wider than the measured one, by 0.5 to 2.3 eV, about as much as it lay above plain r²SCAN's."}, "notes": ["In our tests on eight semiconductors of Ru or Ir, HSE06's gaps were 0.3 eV wider than measured on average, and r²SCAN's were the nearer in six.", "The change that spin–orbit coupling makes to the gap is from HSE06 made self-consistent with it.", "Coordinates of k are in the reciprocal axes of the conventional cell."], "values": {"band_gap_eV": 0.1, "gap_type": "indirect", "valence_top_at": "Γ", "conduction_bottom_at": "zone-boundary point k = (0, 0, 1)", "least_direct_gap_eV": 0.55, "least_direct_gap_at": "zone-boundary point k = (0, 0, 1)", "band_gap_with_spin_orbit_eV": 0.08, "least_direct_gap_with_spin_orbit_eV": 0.53}, "structure": {"cell": {"a": 6.835, "b": 6.874, "c": 9.653}, "sites": [["Cu", "4e", 0, 0.25, 0.6239], ["Ni", "4c", 0.25, 0.25, 0.25], ["Rh", "4a", 0, 0, 0], ["S", "8h", 0, 0.0265, 0.2435], ["S", "8i", 0.2328, 0.25, 0.0142]], "relaxed_in": "r²SCAN", "starting_structure": "a calculated one from the Alexandria database"}, "ground_state": {"method": "r²SCAN", "program": "dft", "energy_above_hull_meV_per_atom": 0, "band_gap_eV": 0.0, "magnetic_order": "none"}, "run_times": {"this_property": ["HSE06 single point with band energies, 4 runs (14 atoms): from 23 s (48 k-points, bands at 4 k-points) to 35 s (4×4×4 k-mesh, bands at 4 k-points) on 16 vCPUs (AMD EPYC), summing to 2.0 min.", "HSE06 single point, 2 runs (14 atoms): 18 s (48 k-points) and 23 s (4×4×4 k-mesh) on 16 vCPUs (AMD EPYC).", "r²SCAN+SOC single point with band energies (14 atoms, 5×5×5 k-mesh, with a search for the band edges over many further k-points): 23 s on 16 vCPUs (AMD EPYC).", "HSE06+SOC single point with band energies, 2 runs (14 atoms, 48 k-points): 1.7 min (bands at 1 k-point) and 2.1 min (bands at 4 k-points) on 32 vCPUs (AMD EPYC).", "Together these used 2.9 vCPU-hours."]}}